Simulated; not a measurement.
{"material": "amorphous Si₄₄B₃₇P₁₉ oxide", "family": "silicate glasses and oxynitrides", "design": {"base": "Si", "second": "P", "second_percent": 19, "third": "B", "third_percent": 37, "fourth": null, "fourth_percent": 0, "nitrogen": 0}, "nominal_atomic_percent": {"B": 12.71, "O": 65.64, "P": 6.53, "Si": 15.12}, "method": "One cell of this glass, which learned potentials quenched from the melt and DFT then relaxed. One cell's values scatter about the glass's. Springs kept the hot anions from pairing. So fast a quench leaves more disorder than a real glass has, and the composition may really crystallise or unmix. VASP then calculated the cells in r²SCAN+rVV10 at one k-point, without spin. A learned potential proposes how the ions follow a strain or a field, and directions in which it slides are pinned. That can leave one cell's modulus a fifth too high. The moduli are Voigt's averages, an upper bound. Neighbours are counted within 1.32 times the cation's usual distance to its three nearest anions, and their means are over the cations. The mean bond length averages each kind of bond's median. The formation energy is from the elements' crystals and molecules, with no correction. The electrons' responses are plain r²SCAN's. The spectrum is of independent electrons on a finer mesh, with the empty bands raised by HSE06's shift. Tauc's line is fitted where α is 30,000 to 200,000 per cm, and no gap is given where it ends well below the cells' lowest transitions. The index is at 633 nm, from ε∞ in a finite field, with that spectrum's dispersion.", "check_against_measurements": {"summary": "Against measurements on dense films and bulk glasses of oxides and oxynitrides, this method's mean error, and its root-mean-square error in a change, were: density 1% low and 5% (45 cases); Young's modulus 18% low and 21% (29 cases); index 1% high and 3% (34 cases); dielectric constant κ 3% low and 37% (76 cases); Tauc gap 13% low and 23% (31 cases, and 1 with no value). Over amorphous materials of all sorts, they were 1% high and 2% for 50 bond lengths, and 1% high and 13% for 53 coordination numbers. No formation energy or thermal conductivity was compared.", "properties": {"density": {"bar": "met", "least_change_taken_as_resolved": "12%"}, "Young's modulus": {"bar": "missed, with an error in a change of 21% (23% among films), against a bar of 11% and 64% for predicting no change", "least_change_taken_as_resolved": "26%"}, "refractive index": {"bar": "missed, with an error in a change of 4.1% among films, against a bar of 3.5% and 19% for predicting no change", "least_change_taken_as_resolved": "7%"}, "dielectric constant κ": {"bar": "missed, with an error in a change of 37% (45% among films), against a bar of 15% and 90% for predicting no change", "least_change_taken_as_resolved": "57%"}, "Tauc gap": {"bar": "missed, with an error in a change of 23%, against a bar of 9% and 39% for predicting no change", "least_change_taken_as_resolved": "26%"}, "mean bond length": {"bar": "missed, with an error in a change of 2.7% among films, against a bar of 2% and 22% for predicting no change", "least_change_taken_as_resolved": "4%"}, "mean coordination number": {"bar": "missed, with an error in a change of 13% (15% among films), against a bar of 10% and 69% for predicting no change", "least_change_taken_as_resolved": "17%"}}}, "atoms_in_the_cell": {"B": 12, "O": 63, "P": 6, "Si": 15}, "density_g_per_cm3": 2.198, "youngs_modulus_gpa": 52.601, "mean_coordination": 3.667, "mean_bond_length_angstrom": 1.53, "formation_energy_ev_per_atom": -2.678, "static_dielectric_constant": 3.902, "refractive_index": 1.481, "tauc_gap_ev": 7.751, "bulk_modulus_gpa": 31.076, "shear_modulus_gpa": 21.595, "electronic_dielectric_constant": 2.171, "hse06_gap_between_levels_at_gamma_ev": 6.741, "failures": [], "structure_from_the_learned_potential": {"cubic_cell_side_angstrom": 10.9, "positions_angstrom": {"B": [[4.134, 4.295, 1.24], [5.688, 4.739, 3.707], [9.748, 7.584, 6.799], [9.946, 4.226, 8.727], [6.5, 4.757, 5.964], [1.751, 10.097, 5.168], [1.384, 7.58, 7.21], [4.143, 9.036, 10.61], [10.043, 5.922, 5.116], [1.888, 9.764, 7.763], [10.72, 0.888, 5.043], [3.453, 5.617, 3.18]], "O": [[5.269, 2.984, 8.634], [0.881, 3.633, 5.886], [0.038, 7.88, 7.371], [10.039, 1.257, 10.309], [9.156, 10.654, 8.346], [4.47, 9.639, 9.444], [8.762, 8.524, 6.764], [5.034, 7.9, 7.564], [0.061, 4.72, 2.305], [6.18, 4.852, 2.422], [3.524, 5.36, 1.824], [7.513, 0.571, 10.552], [5.518, 0.245, 4.434], [9.243, 7.347, 9.93], [1.663, 8.71, 4.79], [6.569, 7.414, 2.327], [6.08, 6.005, 6.252], [5.814, 1.915, 6.442], [9.469, 6.33, 6.286], [4.013, 3.057, 1.875], [4.004, 1.364, 10.845], [10.834, 1.767, 1.768], [3.908, 0.657, 2.368], [2.866, 9.108, 0.172], [10.644, 1.372, 6.365], [8.861, 3.35, 2.615], [7.542, 1.909, 8.322], [1.768, 10.375, 6.609], [6.917, 9.485, 8.421], [4.742, 5.516, 8.541], [8.428, 0.849, 2.092], [9.259, 9.692, 10.777], [7.47, 10.715, 6.168], [5.049, 8.35, 0.459], [4.757, 4.368, 0.024], [4.952, 10.432, 6.966], [2.959, 10.659, 4.596], [9.534, 4.79, 4.505], [1.003, 10.86, 0.521], [6.013, 1.656, 1.506], [8.628, 5.794, 2.503], [1.85, 6.644, 6.336], [9.89, 3.436, 7.598], [2.532, 6.448, 3.685], [7.344, 5.881, 0.244], [0.233, 4.368, 9.412], [1.316, 2.364, 10.726], [8.834, 4.829, 9.202], [9.901, 7.862, 1.463], [6.52, 4.281, 4.697], [2.212, 8.408, 7.911], [6.645, 9.97, 1.683], [0.46, 8.494, 10.344], [9.832, 1.539, 4.216], [0.583, 10.813, 4.611], [1.677, 10.446, 8.964], [4.414, 5.076, 4.016], [2.849, 3.939, 9.283], [4.605, 9.107, 3.033], [6.927, 3.996, 7.044], [1.16, 2.323, 8.081], [0.051, 6.672, 4.459], [7.09, 6.653, 8.654]], "P": [[6.464, 2.641, 7.672], [9.647, 4.696, 2.93], [0.342, 1.328, 0.374], [4.446, 1.652, 1.311], [0.241, 2.751, 6.857], [9.939, 8.293, 0.08]], "Si": [[9.477, 1.857, 2.721], [8.897, 0.108, 9.884], [1.426, 3.28, 9.352], [7.133, 0.507, 1.22], [4.429, 4.182, 9.361], [8.126, 6.159, 9.765], [5.942, 0.348, 5.976], [1.56, 9.694, 10.368], [4.196, 10.567, 3.658], [5.753, 6.495, 7.766], [1.574, 7.138, 4.782], [5.691, 8.693, 1.905], [7.174, 6.001, 1.842], [8.113, 9.856, 7.386], [5.328, 9.371, 8.122]]}}, "structure_relaxed_by_dft": {"cubic_cell_side_angstrom": 10.964, "positions_angstrom": {"B": [[4.144, 4.325, 1.248], [5.727, 4.813, 3.722], [9.819, 7.578, 6.852], [10.081, 4.291, 8.76], [6.539, 4.755, 5.997], [1.752, 10.179, 5.211], [1.412, 7.626, 7.234], [4.127, 9.103, 10.676], [10.143, 5.929, 5.135], [1.849, 9.826, 7.813], [10.795, 0.947, 5.033], [3.486, 5.705, 3.188]], "O": [[5.444, 2.977, 8.774], [0.941, 3.638, 5.928], [0.053, 7.862, 7.424], [10.08, 1.279, 10.337], [9.179, 10.691, 8.394], [4.48, 9.673, 9.496], [8.826, 8.517, 6.856], [5.052, 7.884, 7.666], [0.01, 4.785, 2.259], [6.223, 4.94, 2.437], [3.541, 5.392, 1.841], [7.532, 0.611, 10.59], [5.558, 0.261, 4.52], [9.229, 7.481, 9.935], [1.582, 8.793, 4.822], [6.626, 7.498, 2.287], [6.14, 6.01, 6.313], [5.892, 1.855, 6.596], [9.541, 6.345, 6.29], [4.041, 3.086, 1.892], [3.983, 1.325, 0.026], [10.855, 1.813, 1.719], [3.956, 0.709, 2.471], [2.839, 9.178, 0.152], [10.661, 1.441, 6.354], [8.905, 3.397, 2.619], [7.721, 1.966, 8.378], [1.729, 10.447, 6.659], [6.945, 9.484, 8.486], [4.765, 5.461, 8.557], [8.453, 0.899, 2.067], [9.293, 9.805, 10.828], [7.511, 10.71, 6.24], [5.031, 8.438, 0.486], [4.755, 4.399, 0.025], [4.996, 10.417, 7.014], [3.014, 10.662, 4.677], [9.646, 4.787, 4.517], [0.95, 10.933, 0.517], [6.026, 1.68, 1.511], [8.652, 5.842, 2.608], [1.912, 6.726, 6.338], [9.994, 3.515, 7.617], [2.578, 6.565, 3.682], [7.472, 5.896, 0.267], [0.319, 4.378, 9.436], [1.31, 2.341, 10.751], [8.995, 4.926, 9.256], [9.756, 7.913, 1.429], [6.531, 4.302, 4.719], [2.215, 8.476, 7.945], [6.676, 10.063, 1.645], [0.404, 8.542, 10.495], [9.896, 1.554, 4.181], [0.64, 10.962, 4.62], [1.59, 10.475, 9.027], [4.457, 5.182, 4.028], [2.937, 3.793, 9.286], [4.684, 9.205, 3.061], [6.972, 3.979, 7.069], [1.13, 2.294, 8.106], [0.098, 6.67, 4.486], [7.106, 6.615, 8.735]], "P": [[6.59, 2.637, 7.756], [9.692, 4.737, 2.941], [0.312, 1.34, 0.344], [4.458, 1.664, 1.366], [0.247, 2.781, 6.881], [9.905, 8.383, 0.068]], "Si": [[9.513, 1.896, 2.699], [8.917, 0.148, 9.916], [1.469, 3.239, 9.371], [7.156, 0.546, 1.198], [4.493, 4.143, 9.422], [8.201, 6.204, 9.824], [5.991, 0.306, 6.062], [1.505, 9.743, 10.449], [4.245, 10.639, 3.727], [5.78, 6.475, 7.83], [1.599, 7.215, 4.789], [5.735, 8.781, 1.901], [7.245, 6.07, 1.855], [8.156, 9.846, 7.456], [5.349, 9.369, 8.189]]}}, "run_times": ["melt and quench on the learned potential PET-MAD-S 1.6 (with VASP's single points, to correct its pressure), 6 runs (96 to 102 atoms): 6,543 to 8,197 s each on 4 vCPUs (AMD EPYC).", "r²SCAN+rVV10 relaxation in VASP, 6 runs (96 to 102 atoms): 284 to 1,042 s each on 16 vCPUs (AMD EPYC).", "r²SCAN response to a field in VASP, 4 runs (96 to 102 atoms): 944 to 1,273 s each on 16 vCPUs (AMD EPYC, Intel Xeon).", "r²SCAN response to a field in VASP (again, by damped steps, as the Born charges had missed their sum rule), 3 runs (96 to 102 atoms): 1,661 to 2,185 s each on 16 vCPUs (AMD EPYC).", "r²SCAN+rVV10 force constants in VASP, 4 runs (96 to 102 atoms): 457 to 783 s each on 16 vCPUs (AMD EPYC, Intel Xeon).", "r²SCAN+rVV10 elastic constants in VASP, 5 runs (96 to 102 atoms): 781 to 1,313 s each on 16 vCPUs (AMD EPYC, Intel Xeon).", "HSE06 levels in VASP, 4 runs (96 to 102 atoms): 117 to 226 s each on 16 vCPUs (AMD EPYC, Intel Xeon).", "r²SCAN optical spectrum in VASP, 4 runs (96 to 102 atoms): 350 to 561 s each on 16 vCPUs (AMD EPYC, Intel Xeon).", "r²SCAN+rVV10 elastic constants in VASP, with no result: 808 s on 16 vCPUs (Intel Xeon)."]}